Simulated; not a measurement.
{"material": "I4/mcm Ni₂B(211) on Pbcn W₂C(111)", "family": "joints between two conductors", "design": {"substrate": "W2C", "film": "Ni2B", "fit": 1}, "method": "One abrupt interface between two stoichiometric slabs in vacuum, at 0 K, with the film strained to the substrate. Indices are on the axes of each space group's standard setting. Each crystal was relaxed beforehand in r²SCAN+rVV10 in VASP. The learned potential PET-MAD ranked its faces and endings, and with D3 chose the arrangement, and but for magnetic metals and some other magnets set the film's thinning and inner displacements and each slab's far face, which DFT holds as they are. r²SCAN+rVV10 in our DFT code (PAW, 480 eV, dipole correction) relaxed up to 6 Å on each side of the interface, and the same atoms of each slab alone, for up to three pairs of endings. The values are those of the pair with the highest work of separation less the cost of its two cuts, which is the potential's less what the bare slabs gain in DFT.", "check_against_measurements": {"summary": "The works were compared with published values for 30 pairs. The 6 pairs of solid elements, whose values rest on estimated surface energies, were 0.27 J/m² off (root mean square), but the 24 of a metal on a carbide, nitride or boride, mostly measured as liquid drops and then raised by 28% (the median by which the solid metals' calculated surface energies exceed their liquids' measured surface tensions), were 1.3 J/m² too high on average, and their differences hardly beat predicting none (1.15 against 1.26 J/m²). The work functions of 41 faces, nearly all of elements, were 0.31 eV off, and 0.11 eV too low on average. Works between other compounds, and the distance, are unchecked. About a fifth of the library was added after this comparison: most of its magnets, ordered alloys and semimetals, every crystal of over 24 atoms, and those with Pr, Nd or a noble gas.", "properties": {"work of separation": {"bar": "missed, with an error in a change of 1.18 J/m², against a bar of 0.45 and 1.44 for predicting no change", "least_change_taken_as_resolved": "1.45 J/m²"}, "contact potential": {"bar": "missed, with an error in a change of 0.41 eV, against a bar of 0.30 and 0.82 for predicting no change", "least_change_taken_as_resolved": "0.45 eV"}}}, "warnings": ["Nothing tests how far the two crystals would react in time, or whether this interface could be grown. Other faces, endings or oxygen contents can give very different values."], "substrate": {"formula": "W2C", "space_group": "Pbcn", "lattice_lengths_A": [4.705, 6.063, 5.194], "face": "(111)", "cells_in_the_ending": 1, "outer_planes_before_relaxing": "W₂, W₂ at 0.9 Å, WC₂ at 1.3 Å, WC₂ at 1.9 Å", "on_the_relaxed_bare_face": "each element's outermost atom lies at a depth of 0.0 Å for W and 0.8 Å for C", "bare_work_function_eV": 4.44}, "film": {"formula": "Ni2B", "space_group": "I4/mcm", "lattice_lengths_A": [4.922, 4.922, 4.195], "face": "(211)", "cells_in_the_ending": 1, "outer_planes_before_relaxing": "NiB, Ni₂ at 0.5 Å, NiB at 0.9 Å, NiB at 2.0 Å", "on_the_relaxed_bare_face": "each element's outermost atom lies at a depth of 0.0 Å for B and 0.1 Å for Ni", "note": "The lattice lengths are the unstrained crystal's, and the bare levels the strained film's.", "bare_work_function_eV": 5.33}, "fit": "2 cells of Ni₂B(211) on 1 of W₂C(111), with [11-3] along [10-1], in 49.0 Å² and 120 atoms; the film is strained by −1.1% and −5.0% in the plane and +3.3% along its normal", "values": {"work_of_separation_J_per_m2": 4.69, "shortest_distance_across_A": 1.97, "contact_potential_eV": 0.89}, "standard_errors": {"work_of_separation_J_per_m2": 0.13, "contact_potential_eV": 0.09, "shortest_distance_across_A": 0.01}, "definitions": {"work_of_separation_J_per_m2": "The energy to part the interface into two relaxed slabs, with the film still strained.", "shortest_distance_across_A": "The shortest distance between an atom of the substrate and one of the film.", "contact_potential_eV": "The film's work function less the substrate's, on the bare faces that join.", "standard_errors": "Rough allowances for tied endings, a field in a slab, charge in r²SCAN's bands or a semimetal's gap on the k-mesh. They aren't statistical, and leave out the method's own error."}, "search": ["the learned potential PET-MAD, with D3's dispersion, relaxed 48 placings of 3 pairs of endings, and has a work of separation of 4.80 J/m² for this one", "W₂C ends, before relaxing and in one cell of its face, in W₂, W₂ at 0.9 Å, WC₂ at 1.3 Å, WC₂ at 1.9 Å", "Ni₂B ends, before relaxing and in one cell of its face, in NiB, Ni₂ at 0.5 Å, NiB at 0.9 Å, NiB at 2.0 Å"], "other_endings": ["in the same DFT with W₂C ending in W, W₂ at 0.7 Å, WC₂ at 1.1 Å, WC₂ at 1.7 Å (the cut goes through a plane of W₂, and leaves it partly filled, with W), which ranks 0.25 J/m² behind: contact potential +1.06 eV and work of separation 4.44 J/m², with a bare work function of 4.27 eV for W₂C and Ni–C nearest across (its joined cell's furthest atom, of Ni, moved 0.98 Å)", "in the same DFT with W₂C ending in W₂, WC₂ at 0.5 Å, WC₂ at 1.2 Å, W₂ at 1.6 Å, which ranks 0.47 J/m² behind: contact potential +1.00 eV and work of separation 4.21 J/m², with a bare work function of 4.33 eV for W₂C and B–C nearest across (its joined cell's furthest atom, of Ni, moved 0.59 Å)", "another pair of endings ties with the first, in this ranking or in the potential's alone, so its values could have come first"], "bonding": "shortest distance across 1.97 Å (Ni–C, the film's atom first); contacts within 1.17 times their covalent radii and 0.7 Å of both atoms' shortest: Ni–C 2.0 per nm² at 1.97 Å, B–W 10.2 per nm² at 2.23–2.81 Å, Ni–W 22.4 per nm² at 2.35–2.92 Å", "structure": {"cell_A": [[7.008, 0.0, 0.0], [-3.158, 6.994, 0.0], [0.0, 0.0, 38.4]], "symbols": "W W C C W W C C W W W W W W C C W W C C W W W W W W C C W W C C W W W W W W C C W W C C W W W W B Ni Ni Ni Ni B B Ni Ni Ni Ni B B Ni Ni Ni Ni B B Ni Ni Ni Ni B B Ni Ni Ni Ni B B Ni Ni Ni Ni B B Ni Ni Ni Ni B B Ni Ni Ni Ni B B Ni Ni Ni Ni B B Ni Ni Ni Ni B B Ni Ni Ni Ni B B Ni Ni Ni Ni B", "substrate_atoms": 48, "positions_from_the_learned_potential_A": [[1.75, 3.14, 7.66], [4.01, 1.18, 7.87], [0.43, 4.69, 7.74], [1.95, 1.04, 7.59], [-0.05, 0.94, 8.25], [-0.97, 6.05, 8.4], [5.49, 2.45, 8.41], [3.95, 5.86, 8.4], [1.88, 5.85, 8.76], [4.03, 3.86, 8.99], [-0.13, 3.54, 9.5], [2.16, 1.66, 9.81], [5.04, 1.38, 10.37], [4.08, 6.45, 10.6], [3.6, 2.84, 10.8], [2.0, 6.29, 10.8], [-0.09, 6.16, 11.0], [2.17, 4.26, 11.37], [1.66, 0.64, 11.6], [0.09, 4.14, 11.56], [5.01, 4.03, 11.8], [0.2, 2.1, 12.05], [3.11, 1.78, 12.59], [2.12, 6.92, 12.82], [-1.98, 6.6, 13.35], [0.24, 4.69, 13.6], [-0.28, 1.04, 13.84], [-1.84, 4.54, 13.83], [3.07, 4.43, 14.04], [5.32, 2.51, 14.37], [1.65, 5.89, 14.6], [3.24, 2.41, 14.62], [1.14, 2.24, 14.8], [3.36, 0.35, 15.07], [6.27, 0.01, 15.66], [-1.72, 5.2, 15.82], [1.21, 4.86, 16.37], [3.46, 2.92, 16.67], [-0.23, 6.34, 16.85], [1.31, 2.77, 16.76], [-0.81, 2.65, 17.06], [1.38, 0.71, 17.29], [4.83, 4.13, 17.6], [6.35, 0.62, 17.8], [4.31, 0.59, 17.86], [3.41, 5.48, 18.26], [-0.69, 5.23, 18.51], [1.49, 3.3, 18.71], [-0.1, 1.42, 30.81], [3.49, 1.88, 30.72], [1.18, 3.02, 30.57], [-1.24, 3.01, 30.53], [1.57, 0.61, 30.14], [0.11, 4.6, 30.13], [3.32, 0.87, 29.01], [-0.18, 1.4, 28.77], [4.56, 2.49, 28.5], [2.18, 2.48, 28.48], [-0.09, 3.58, 28.14], [1.5, 0.58, 27.99], [6.7, 0.33, 26.98], [3.2, 0.86, 26.84], [0.93, 1.95, 26.49], [5.57, 1.94, 26.47], [-1.79, 6.53, 26.14], [-0.21, 3.55, 25.97], [5.03, 3.29, 24.99], [6.59, 0.32, 24.83], [-0.76, 4.91, 24.49], [1.96, 1.39, 24.46], [-0.3, 2.49, 24.12], [-1.9, 6.52, 23.96], [1.44, 2.77, 23.05], [4.92, 3.27, 22.83], [0.73, 0.85, 22.43], [0.29, 4.37, 22.47], [3.09, 1.96, 22.12], [-0.5, 2.38, 21.9], [4.76, 2.23, 20.87], [1.22, 2.7, 20.98], [-0.99, 3.76, 20.53], [1.68, 0.46, 19.94], [-0.65, 1.53, 19.56], [3.02, 1.99, 19.96], [1.83, 4.92, 30.81], [-1.59, 5.37, 30.72], [3.11, 6.51, 30.57], [0.69, 6.51, 30.53], [3.5, 4.1, 30.14], [5.2, 1.1, 30.13], [-1.76, 4.36, 29.01], [1.74, 4.9, 28.77], [-0.53, 5.99, 28.5], [4.1, 5.98, 28.48], [4.99, 0.08, 28.14], [3.42, 4.08, 27.99], [1.62, 3.83, 26.98], [-1.88, 4.35, 26.84], [2.86, 5.44, 26.49], [0.49, 5.43, 26.47], [3.3, 3.03, 26.14], [4.87, 0.05, 25.97], [-0.05, 6.79, 24.99], [1.51, 3.82, 24.84], [4.32, 1.42, 24.49], [3.89, 4.9, 24.47], [1.6, 5.99, 24.14], [3.19, 3.01, 23.96], [3.32, 6.29, 22.98], [-0.18, 6.77, 22.77], [2.65, 4.39, 22.49], [5.32, 0.88, 22.45], [-2.04, 5.44, 22.17], [1.54, 6.01, 22.04], [-0.51, 5.82, 20.86], [3.21, 6.39, 20.82], [4.08, 0.4, 20.35], [3.54, 3.86, 20.37], [1.29, 5.08, 20.24], [-2.19, 5.47, 20.15]], "relaxed_positions_A": [[1.75, 3.14, 7.66], [4.01, 1.18, 7.87], [0.43, 4.69, 7.74], [1.95, 1.04, 7.59], [-0.05, 0.94, 8.25], [-0.97, 6.05, 8.4], [5.49, 2.45, 8.41], [3.95, 5.86, 8.4], [1.88, 5.85, 8.76], [4.03, 3.86, 8.99], [-0.13, 3.54, 9.5], [2.16, 1.66, 9.81], [5.04, 1.38, 10.37], [4.08, 6.45, 10.6], [3.6, 2.84, 10.8], [2.0, 6.29, 10.8], [-0.09, 6.16, 11.0], [2.17, 4.26, 11.37], [1.66, 0.64, 11.6], [0.09, 4.14, 11.56], [5.01, 4.03, 11.8], [0.2, 2.1, 12.05], [3.11, 1.78, 12.59], [2.12, 6.92, 12.82], [-1.97, 6.61, 13.35], [0.23, 4.69, 13.6], [-0.28, 1.04, 13.84], [-1.84, 4.54, 13.83], [3.08, 4.43, 14.03], [5.32, 2.52, 14.38], [1.64, 5.9, 14.59], [3.24, 2.42, 14.63], [1.15, 2.25, 14.8], [3.35, 0.35, 15.09], [6.27, 0.01, 15.63], [-1.72, 5.21, 15.83], [1.2, 4.89, 16.36], [3.45, 2.94, 16.67], [-0.25, 6.35, 16.88], [1.31, 2.79, 16.77], [-0.79, 2.68, 17.06], [1.36, 0.74, 17.3], [4.83, 4.16, 17.6], [6.34, 0.65, 17.78], [4.31, 0.61, 17.86], [3.42, 5.51, 18.31], [-0.69, 5.23, 18.54], [1.48, 3.34, 18.72], [-0.11, 1.43, 30.84], [3.48, 1.88, 30.75], [1.17, 3.02, 30.6], [-1.25, 3.02, 30.56], [1.56, 0.61, 30.17], [0.1, 4.61, 30.16], [3.31, 0.88, 29.05], [-0.19, 1.41, 28.8], [4.55, 2.5, 28.53], [2.17, 2.49, 28.51], [-0.1, 3.59, 28.17], [1.49, 0.59, 28.03], [6.69, 0.34, 27.01], [3.19, 0.87, 26.87], [0.92, 1.96, 26.52], [5.56, 1.95, 26.5], [-1.79, 6.54, 26.17], [-0.22, 3.56, 26.01], [5.02, 3.3, 25.02], [6.59, 0.32, 24.86], [-0.76, 4.92, 24.51], [1.95, 1.4, 24.48], [-0.31, 2.49, 24.15], [-1.9, 6.52, 23.99], [1.43, 2.78, 23.06], [4.92, 3.27, 22.86], [0.74, 0.85, 22.45], [0.29, 4.39, 22.48], [3.1, 1.98, 22.12], [-0.46, 2.41, 21.96], [4.78, 2.23, 20.87], [1.23, 2.68, 20.98], [-0.98, 3.76, 20.56], [1.68, 0.48, 19.94], [-0.64, 1.54, 19.54], [3.02, 2.01, 19.92], [1.82, 4.93, 30.84], [-1.6, 5.38, 30.75], [3.1, 6.52, 30.6], [0.68, 6.52, 30.56], [3.49, 4.11, 30.17], [5.19, 1.11, 30.16], [-1.77, 4.37, 29.05], [1.73, 4.91, 28.8], [-0.54, 6.0, 28.53], [4.09, 5.98, 28.51], [4.98, 0.09, 28.17], [3.41, 4.08, 28.03], [1.61, 3.83, 27.01], [-1.89, 4.36, 26.87], [2.85, 5.45, 26.52], [0.48, 5.44, 26.5], [3.29, 3.04, 26.17], [4.86, 0.06, 26.01], [-0.06, 6.8, 25.02], [1.51, 3.82, 24.86], [4.32, 1.42, 24.52], [3.88, 4.91, 24.5], [1.6, 5.99, 24.16], [3.19, 3.02, 23.99], [3.33, 6.3, 23.02], [-0.17, 6.79, 22.8], [2.66, 4.4, 22.49], [5.32, 0.9, 22.46], [-2.03, 5.44, 22.2], [1.56, 6.03, 22.07], [-0.5, 5.83, 20.88], [3.22, 6.41, 20.85], [4.09, 0.41, 20.36], [3.57, 3.86, 20.38], [1.3, 5.1, 20.28], [-2.18, 5.48, 20.18]], "largest_force_eV_per_A": 0.073}, "run_times": ["structure search with the learned potential PET-MAD and D3 (120 atoms): 447 s on 16 vCPUs (AMD EPYC).", "r²SCAN+rVV10 relaxation of a slab in our DFT code, 7 runs (48 to 120 atoms): 51 to 337 s each on 16 vCPUs (AMD EPYC, Intel Xeon).", "r²SCAN+rVV10 single point of a slab in our DFT code, 7 runs (48 to 120 atoms): 58 to 930 s each on 16 vCPUs (AMD EPYC, Intel Xeon)."]}